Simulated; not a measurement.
{"formula": "VO", "space_group": "Pmmn", "property": "a magnetic insulator's quasiparticle gap, and each spin's band edges", "method": {"name": "spin-polarised G₀W₀, starting from the crystal as relaxed in r²SCAN+U (U = 1 eV on V)", "program": "VASP 6.6.1; our DFT code", "settings": {"start": "r²SCAN+U"}, "as_run": ["G₀W₀ from r²SCAN+U, by VASP, on its structure and magnetic order from r²SCAN+U, with the screening's full dependence on frequency and without spin–orbit coupling or phonons. The start has a U of 1 eV on V, on which the result depends. G₀W₀'s self-energy takes that term's place.", "The shifts are those of like states in PBEsol+U, at the edges' k-points and others near them in energy. They are found in a fixed potential, so any reordering of the d orbitals is left out."], "by_quantity": ["band gap, least direct gap: G₀W₀ from r²SCAN+U", "band gap: G₀W₀ from r²SCAN+U with spin–orbit coupling"], "spin_orbit_shift_from": {"band gap": "PBEsol+U"}, "in_general": "One step of many-body perturbation theory corrects each spin's band edges, in the ground state's magnetic order. Multiplets and phonons are left out, as is spin–orbit coupling unless named. Against 15 magnets' measured, mostly optical gaps, G₀W₀ from r²SCAN missed by 0.35 eV on average. From HSE06 it was near for Mn²⁺, and otherwise 0.8–1.8 eV too wide. In one more, nearly gapless in r²SCAN, both were far too narrow. VASP calculates every self-energy. Our own scripts extrapolate its results in mesh and basis, carry the basis's effect from state to state by a fit, interpolate between k-points, and add spin–orbit shifts from r²SCAN+U, or else PBEsol+U.", "caveats": ["In tests on several magnets, a second GW code with other pseudopotentials gave gaps up to 0.6 eV wider or narrower, which the stated numerical error doesn't cover.", "Real VO has many of both its V and its O sites empty. This is the ideal structure, with none empty."]}, "notes": ["G₀W₀ from r²SCAN+U, by VASP, on its structure and magnetic order from r²SCAN+U, with the screening's full dependence on frequency and without spin–orbit coupling or phonons. The start has a U of 1 eV on V, on which the result depends. G₀W₀'s self-energy takes that term's place."], "caution": "Some of these results are doubtful; see the notes after them.", "values": {"band_gap_by_G₀W₀_from_r²SCAN+U_in_eV": 2.84, "least_direct_gap_within_one_spin_by_G₀W₀_from_r²SCAN+U_in_eV": 3.19, "splitting_of_the_conduction_edge_between_the_spins_by_G₀W₀_from_r²SCAN+U_in_eV": 0, "splitting_of_the_valence_edge_between_the_spins_by_G₀W₀_from_r²SCAN+U_in_eV": 0, "edges_in_opposite_spins_by_G₀W₀_from_r²SCAN+U": false, "band_gap_of_the_r²SCAN+U_run_from_which_G₀W₀_starts_in_eV": 2.11, "margin_from_the_conduction_edge_up_to_the_lowest_empty_d_level_by_G₀W₀_from_r²SCAN+U_in_eV": 0, "band_gap_by_G₀W₀_from_r²SCAN+U_with_spin–orbit_coupling_in_eV": 2.83, "splitting_of_the_conduction_edge_between_the_spins_by_G₀W₀_from_r²SCAN+U_with_spin–orbit_coupling_in_eV": 0, "margin_from_the_conduction_edge_up_to_the_lowest_empty_d_level_by_G₀W₀_from_r²SCAN+U_with_spin–orbit_coupling_in_eV": 0}, "structure": {"origin_choice": 2, "cell": {"a": 3.149, "b": 4.299, "c": 2.958}, "sites": [["V", "2a", 0.25, 0.25, 0.2146], ["O", "2b", 0.25, 0.75, 0.2819]], "relaxed_in": "r²SCAN+U (U = 1 eV on V)", "starting_structure": "a calculated one from the Materials Project"}, "notes_on_the_results": {"notes": ["Band gap by G₀W₀: 2.84 eV, indirect. The least direct gap is 3.19 eV. That is in the zone of the magnetic cell, which is twice as large as the crystal's primitive cell and folds its bands.", "By their charge within the atoms' spheres, the states at the top are 84% V d, and those at the bottom 55% V d. In these runs r²SCAN+U's own gap is 2.11 eV, and these two states lie 2.15 eV apart in it. The electrons' permittivity ε∞, in the RPA on r²SCAN+U's orbitals, is 6.0 on the finest mesh, and 6.4 on the one before. The quasiparticles' weights Z are 0.71 at the top and 0.75 at the bottom.", "Convergence: meshes of 8 and 16 k-points, with the screening and the empty bands cut off at 100 eV, put the two edge states 2.88 eV apart. Extrapolating the mesh changes that by −0.02 eV, and extrapolating the basis by −0.03 eV. These steps are numerical, and only their sum is G₀W₀'s gap. The basis's effect was found on a coarse mesh, with cutoffs of up to 400 eV, and carried to these states by a fit on their orbitals. The gap's numerical error is about ±0.09 eV, mostly from the basis.", "With spin–orbit coupling and the spins along c, the gap is 2.83 eV. The shifts are those of like states in PBEsol+U, at the edges' k-points and others near them in energy. They are found in a fixed potential, so any reordering of the d orbitals is left out. Self-consistent r²SCAN+U was tried first, but didn't finish, or didn't reach this state or find its like levels."], "on_the_method": {"caveats": ["Its least direct gap is in the zone of its magnetic cell, which is larger than the crystal's primitive cell and folds its bands, so an indirect gap can appear direct.", "The gap's numerical error is about ±0.09 eV, mostly from the basis."], "uncertainty_of_the_calculation": {"band gap": "0.09 eV"}}}, "run_times": {"this_calculation": ["Our DFT code, r²SCAN+U single point with band energies (8 atoms, 432 k-points, bands at 2 k-points, spin-polarised): 26 s on 4 vCPUs (Intel Xeon)."]}}